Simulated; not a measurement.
{"formula": "LiMgVO4", "space_group": "Cmcm", "property": "the electronic and static permittivities, Born charges and optical vibrations at Γ", "method": {"name": "the dielectric response, starting from the crystal as relaxed in revPBE+D3", "program": "our DFT code", "run_in": "revPBE+D3", "as_run": ["Our DFT code calculated the response to a field and the vibrations at Γ by perturbation theory in revPBE+D3, for the relaxed crystal."], "by_quantity": ["birefringence: revPBE+D3, of the electrons alone, at long wavelengths; in size", "refractive index: revPBE+D3, of the electrons alone, at long wavelengths"], "in_general": "Perturbation theory gives the electronic permittivity and, except in most magnets, the Born charges. Where it can't take the ground state's functional, another stands in. Harmonic vibrations give the ions' part. Against measurements, r²SCAN's electronic permittivity was typically 5% off (HSE06's 2%), at worst 31% high or 66% low, and the top frequency 3%. Across 120 crystals, r²SCAN's static permittivity was typically 4% off below 20, and 21% above. Our DFT code gives the electrons' response and force constants. A repeat uses VASP. Our own scripts take slopes where runs give only forces or Berry phases, impose symmetry and sum rules, find the modes, and apply Gonze and Lee's formulas."}, "notes": ["Our DFT code calculated the response to a field and the vibrations at Γ by perturbation theory in revPBE+D3, for the relaxed crystal."], "structure": {"cell": {"a": 5.626, "b": 8.578, "c": 6.215}, "sites": [["Li", "4c", 0, 0.3383, 0.25], ["Mg", "4a", 0, 0, 0], ["V", "4c", 0, 0.645, 0.25], ["O", "8f", 0, 0.2416, 0.5279], ["O", "8g", 0.245, 0.5181, 0.25]], "relaxed_in": "revPBE+D3", "starting_structure": "a measured one from the Crystallography Open Database"}, "values": {"electronic_permittivity": 3.59, "static_permittivity": 9.1, "refractive_index": 1.894, "birefringence": 0.022, "lowest_optical_vibration_at_Γ_in_cm⁻¹": 111, "highest_vibration_at_Γ_without_the_longitudinal_shift_in_cm⁻¹": 899, "highest_vibration_at_Γ_with_the_longitudinal_shift_in_cm⁻¹": 962}, "notes_on_the_results": {"notes": ["Electronic permittivity ε∞, with the ions held: 3.57 along a, 3.64 along b and 3.55 along c, with a mean of 3.59. Well below the gap and above the vibrations, the mean gives a refractive index of 1.894, and the birefringence is 0.022.", "Born charges in e, as means over directions: Li +1.09 (principal values +0.85, +1.10 and +1.32), Mg +2.51 (principal values +2.08, +2.58 and +2.87), V +3.24, O1 −1.63 (principal values −2.90, −1.08 and −0.92), O2 −1.79 (principal values −3.06, −1.18 and −1.13).", "Static permittivity, with the ions free and the cell held: 11.8 along a, 8.33 along b and 7.14 along c, with a mean of 9.10. Of the 5.51 that the ions add to the mean, 1.34 comes from the vibration at 183 cm⁻¹ (kinetic energy 62% O and 30% Li), 0.89 from that at 325 cm⁻¹ (66% Mg and 25% O) and 0.84 from that at 326 cm⁻¹ (51% Mg and 42% O). The polar vibrations' mean frequency, weighted by what each adds and taken over inverse squares, is 278 cm⁻¹.", "Optical vibrations at Γ, without the longitudinal shift, run from 111 to 899 cm⁻¹, and number 39. The lowest one's kinetic energy is 45% O, 44% V and 11% Li, and the highest one's 85% O and 14% V. With the field that a long polar wave brings, the highest frequency in any direction is 962 cm⁻¹, and that vibration's kinetic energy is 68% O and 28% V."]}, "run_times": {"this_calculation": ["Our DFT code, revPBE+D3 DFPT Γ-point phonons, permittivity and Born charges with their ground state (14 atoms, 60 k-points, further k-points of its own for the field's response): 11 s on 16 vCPUs (AMD EPYC)."]}}